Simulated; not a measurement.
{"formula": "LiTlS", "space_group": "P4/nmm", "property": "band gap", "method": {"name": "HSE06, without phonons or spin–orbit coupling, but for the values that name the coupling", "program": "dft", "known_error": "In our tests on 150 semiconductors to which it gave 1 to 4 eV, HSE06 missed the measured gap by 0.3 eV on average, and was up to about 1 eV too narrow in ionic ones."}, "notes": ["HSE06's band edges were sought on its k-mesh, at points where the ground state's bands lie at or near their edges, and where its own levels pointed to a narrower gap. So a place that symmetry doesn't fix is usually taken from those bands, and is only rough.", "The change that spin–orbit coupling makes to the gap is from HSE06 made self-consistent with it.", "In our tests on 16 gaps under 4 eV, HSE06 with the coupling was 0.2 eV narrower than measured on average, and it can be 1 eV narrower in an ionic crystal.", "Coordinates of k are in the reciprocal axes of the conventional cell."], "values": {"band_gap_eV": 1.51, "gap_type": "indirect", "valence_top_at": "Γ", "conduction_bottom_at": "near k = (0.37, 0.37, 0.5)", "least_direct_gap_eV": 1.98, "least_direct_gap_at": "near k = (0, 0, 0.39)", "band_gap_with_spin_orbit_eV": 1.37, "least_direct_gap_with_spin_orbit_eV": 1.89}, "structure": {"origin_choice": 2, "cell": {"a": 3.919, "c": 8.35}, "sites": [["Li", "2a", 0.75, 0.25, 0], ["Tl", "2c", 0.25, 0.25, 0.3427], ["S", "2c", 0.25, 0.25, 0.8288]], "relaxed_in": "r²SCAN+rVV10", "starting_structure": "a calculated one, made by putting other elements into a structure from the Materials Project or the Crystallography Open Database and relaxing it with the learned potential PET-OMat"}, "ground_state": {"method": "r²SCAN+rVV10", "program": "dft", "energy_above_hull_meV_per_atom": 34, "band_gap_eV": 1.21, "band_gap_with_spin_orbit_eV": 1.06, "magnetic_order": "none"}, "run_times": {"this_property": ["HSE06 single point with band energies, 2 runs (6 atoms): 7 s (36 k-points, bands at 2 k-points) and 11 s (128 k-points, bands at 4 k-points) on 16 vCPUs.", "HSE06+SOC single point with band energies (6 atoms, 36 k-points, bands at 2 k-points): 19 s on 16 vCPUs (Intel Xeon).", "Together these used 9.9 vCPU-minutes."]}}